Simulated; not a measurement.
{"formula": "NaYSe2", "space_group": "R-3m", "property": "effective masses", "method": {"name": "r²SCAN+rVV10 without spin–orbit coupling or phonons, as the bare bands' conductivity masses, averaged over each edge's carriers at 300 K", "program": "The DFT code and BoltzTraP2 26.3.1", "known_error": "In our tests against HSE06 with spin–orbit coupling, r²SCAN's mean masses were 8% off for the electrons of 12 semiconductors and 13% off for the holes of nine, which were mostly too light."}, "notes": ["A carrier's mass is the harmonic mean over directions.", "The distance to the next band is the least at one k-point, among the states within 0.1 eV of the edge.", "Spin–orbit coupling splits a degenerate valence top, and can make the holes' density-of-states mass lighter.", "Coordinates of k are in the reciprocal axes of the conventional cell.", "The remaining notes are on the crystal's structure and ground state.", "The gap in r²SCAN+rVV10 is typically 20 to 30% too narrow, by our tests."], "structure": {"cell": {"a": 4.114, "c": 20.597}, "sites": [["Na", "3a", 0, 0, 0], ["Y", "3b", 0, 0, 0.5], ["Se", "6c", 0, 0, 0.2444]], "relaxed_in": "r²SCAN+rVV10", "starting_structure": "a calculated one from the Materials Project"}, "values": {"electron_mass_mₑ": 0.52, "electron_masses_by_direction_mₑ": {"in the ab plane": 0.47, "along c": 0.68}, "electron_density_of_states_mass_mₑ": 1.4, "effective_density_of_conduction_states_at_300_K_per_cm3": 3.9e+19, "conduction_bottom_at": "zone-boundary point k = (0, 0.5, 1)", "distance_to_the_next_conduction_band_eV": 2.29, "hole_mass_mₑ": 0.82, "hole_masses_by_direction_mₑ": {"in the ab plane": 0.62, "along c": 2.4}, "hole_density_of_states_mass_mₑ": 1.6, "effective_density_of_valence_states_at_300_K_per_cm3": 4.9e+19, "valence_top_at": "Γ", "distance_to_the_next_valence_band_eV": 0.0}, "ground_state": {"method": "r²SCAN+rVV10", "program": "dft", "energy_above_hull_meV_per_atom": 0, "magnetic_order": "none"}, "notes_on_the_results": {"notes": ["Two bands meet at the valence top."]}, "run_times": {"this_property": ["r²SCAN+rVV10 single point with band energies, 6 runs (4 atoms, 108 k-points): from 4 s (bands at 58 k-points) to 10 s (bands at 250 k-points) on 4 vCPUs (AMD EPYC), summing to 46 s.", "BoltzTraP2, band interpolation and Boltzmann transport (4 atoms, 4 bands, 763 irreducible k-points): 34 s on 4 vCPUs (Intel Xeon).", "Together these used 5.3 vCPU-minutes."]}}